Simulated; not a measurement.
{"formula": "Rb8Au2O3", "space_group": "C2/m", "property": "Bader charges", "method": {"name": "r²SCAN+rVV10, with Bader's analysis of the density", "program": "our DFT code", "known_error": "In our tests on over 100 crystals, our DFT code's and VASP's mean charges of an element differed by 0.01 e in the median, and by about 0.3 e at most, in perchlorates, where our DFT code's match a calculation with all the electrons."}, "notes": ["A Bader charge is not an oxidation state: in a salt it's usually smaller, and in an alloy it also counts how the atoms share the space.", "Our own script averages the atoms' charges, and gives any maximum of the density on a bond between two like atoms of a non-metal or metalloid to those atoms.", "The values leave out spin–orbit coupling."], "caution": "The crystal's structure or ground state is in some doubt; see the notes after the results.", "values": {"mean_charges_e": {"Rb": 0.76, "Au": -0.84, "O": -1.46}, "mean_basin_volumes_Å3": {"Rb": 30.6, "Au": 54.6, "O": 22.0}}, "structure": {"cell": {"a": 16.044, "b": 8.379, "c": 7.141, "beta": 108.56}, "sites": [["Rb", "4i", 0.0922, 0, 0.3997], ["Rb", "4i", 0.3878, 0, 0.4978], ["Rb", "8j", 0.0948, 0.2184, 0.8847], ["Au", "4i", 0.2718, 0, 0.8329], ["O", "2a", 0, 0, 0], ["O", "4h", 0, 0.259, 0.5]], "relaxed_in": "r²SCAN+rVV10", "starting_structure": "a calculated one from the Alexandria database"}, "ground_state": {"method": "r²SCAN+rVV10", "program": "our DFT code", "energy_above_hull_meV_per_atom": 51, "magnetic_order": "none"}, "notes_on_the_results": {"notes": ["The basins leave out 8% of the cell, where the density is under 0.001 electrons per bohr³.", "The remaining notes are on the crystal's structure and ground state.", "In our tests on compounds of Rh, Ir, Pd, Pt or Au with oxygen or a halogen, so narrow a gap in r²SCAN+rVV10 was typically 45 to 65% narrower than HSE06's, which may itself be too wide."]}, "run_times": {"this_property": ["Our DFT code, r²SCAN+rVV10 single point with Bader charges (13 atoms, 100 k-points): 47 s on 16 vCPUs (Intel Xeon)."]}}